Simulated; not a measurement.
{"formula": "Y3Pd2Ga9", "space_group": "Immm", "property": "orbital make-up of the electronic states", "method": {"name": "r²SCAN, with Löwdin's projections of the states", "program": "our DFT code", "known_error": "In our tests on 61 crystals, our DFT code and VASP agreed within 0.05 eV on a centre and 1 point on a share nine times in ten, but another choice of orbitals often changes a share by 10 to 60% of itself, and typically moves a centre by 0.1 eV, or by 0.3 for an early metal's d and 0.7 for a metal's p."}, "notes": ["Our DFT code projects the states on free atoms' orbitals, made orthogonal by Löwdin's method, and our own script averages over energy, so counts and shares are approximate.", "A shell's centre is the mean energy of the middle 80% of its filled states, over all its element's atoms, and its marks are the means around their 10% and 90% points. Its count includes its share of the bonds, so a formally empty shell has one too.", "Energies are from the Fermi level, and states are counted down to −12 eV, or −17 for Y 4d, Ga 4s and Ga 4p. A shell may have gaps between its marks, so its centre is a mean and needn't be a level. Weight in a distant band can pull a mark far out, and the centre too.", "Densities of states are of both spins, and are converged to about 5%, except beside narrow peaks and in dips. Those at the Fermi level are averaged over about 0.1 eV, so beside a steep edge they take in its tail.", "The rest of the states lies in shells that aren't named, such as most elements' outer s, or in no orbital, as between the atoms. Most metals' empty p shells aren't projected on, so their neighbours' counts and shares take in part of that weight.", "The d shell of Y is wide enough to take in part of the neighbours' states, so its weight in the filled states and at the Fermi level can be too high."], "values": {"filled_shells": {"Y 4d": {"electrons_per_atom": 2.1, "centre_eV": -2.94, "lower_mark_eV": -7.8, "upper_mark_eV": -0.6}, "Pd 4d": {"electrons_per_atom": 9.3, "centre_eV": -3.91, "lower_mark_eV": -5.4, "upper_mark_eV": -2.3}, "Ga 4s": {"electrons_per_atom": 1.0, "centre_eV": -7.45, "lower_mark_eV": -10.3, "upper_mark_eV": -2.8}, "Ga 4p": {"electrons_per_atom": 2.2, "centre_eV": -3.86, "lower_mark_eV": -8.5, "upper_mark_eV": -1.2}}, "states_at_the_fermi_level_per_eV_per_atom": 0.19, "mean_states_per_eV_per_atom_in_ranges_from_the_fermi_level": {"−1.5 to 0 eV": 0.29, "−0.3 to 0 eV": 0.18, "0 to 0.3 eV": 0.26, "0 to 1.5 eV": 0.41}, "shares_at_the_fermi_level_percent": {"Y 4d": 39, "Ga 4p": 33, "Ga 4s": 12, "Pd 4d": 11, "the rest": 5}, "states_at_the_fermi_level_per_eV_per_atom_of_its_element": {"Y 4d": 0.35, "Pd 4d": 0.14, "Ga 4s": 0.037, "Ga 4p": 0.099}}, "structure": {"cell": {"a": 4.244, "b": 9.478, "c": 12.505}, "sites": [["Y", "2a", 0, 0, 0], ["Y", "4i", 0, 0, 0.3038], ["Pd", "4h", 0, 0.1922, 0.5], ["Ga", "2d", 0.5, 0, 0.5], ["Ga", "8l", 0, 0.2806, 0.1373], ["Ga", "8l", 0, 0.3674, 0.3425]], "relaxed_in": "r²SCAN", "starting_structure": "a calculated one, made by putting other elements into a structure from the Materials Project or the Crystallography Open Database and relaxing it with the learned potential PET-OMat"}, "ground_state": {"method": "r²SCAN", "program": "our DFT code", "energy_above_hull_meV_per_atom": 0, "magnetic_order": "none"}, "notes_on_the_results": {"notes": ["Within 1.5 eV of the Fermi level the density of states, per eV and atom and averaged over about 0.1 eV, is highest (0.57) at +0.50 eV. Within 1.5 eV of the Fermi level it is lowest (0.17) at −0.20 eV."]}, "run_times": {"this_property": ["Our DFT code, r²SCAN single point with density of states (14 atoms, 9×9×9 k-mesh, 17×17×17 k-mesh for the density of states): 1.9 min on 16 vCPUs (AMD EPYC)."]}}